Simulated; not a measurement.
{"formula": "VCl3", "space_group": "P-1", "property": "refractive index and optical absorption", "method": {"name": "r²SCAN+U+rVV10 by independent particles, moved to HSE06's gap, without excitons, local fields, phonons or spin–orbit coupling", "program": "dft", "known_error": "We have no test on magnets, and in our tests on 54 other crystals with direct gaps over 1.2 eV, it missed the refractive index measured below the gap by 3% on average."}, "notes": ["In a magnet one shift for all transitions is crude, and those within an ion's own shell, which colour many such crystals, are missing. Local fields would lower the index and the absorption most for light polarised perpendicular to its layers. In our tests on four layered semiconductors, that index less the one within the layers was 0.2 to 0.6 too high, so a large birefringence may be half the real one, and a small one many times too small or of the wrong sign.", "The onsets share the error of HSE06's gap. In our tests on 44 magnetic insulators of 3d metals, HSE06 missed the measured gap, mostly an edge of absorption, by 0.7 eV on average, and was usually too wide.", "The remaining notes are on the crystal's structure and ground state.", "In our tests on five chlorides and bromides, the gap in r²SCAN with a U was up to 1.5 eV too narrow.", "r²SCAN+U+rVV10 can choose the wrong magnetic order, or give one to a crystal that really has none.", "With a U, an order of the d orbitals can distort a crystal far more than it really does."], "values": {"refractive_index_at_long_wavelengths": 1.96, "electronic_permittivity": 3.84, "refractive_index_at_589_nm": 2.03, "refractive_index_at_589_nm_by_polarisation": {"at 48° from c": 1.9, "at 27° from b": 2.09, "at 60° from c": 2.11}, "birefringence_at_long_wavelengths": 0.157, "birefringence_at_589_nm": 0.212, "abbe_number": 14, "onset_of_direct_absorption_at_1_per_μm_eV": 2.88, "onset_above_band_gap_eV": 0.03, "onset_of_direct_absorption_at_10_per_μm_eV": 3.12, "direct_absorption_at_589_nm_per_μm": 0, "efficiency_of_an_ideal_solar_cell_0.5_μm_thick_by_direct_absorption_percent": 4.2}, "structure": {"cell": {"a": 6.045, "b": 6.046, "c": 6.729, "alpha": 64.07, "beta": 63.37, "gamma": 61.17}, "sites": [["V", "2i", 0.1708, 0.171, 0.0005], ["Cl", "2i", 0.0661, 0.4189, 0.2364], ["Cl", "2i", 0.2229, 0.9326, 0.7671], ["Cl", "2i", 0.4251, 0.7763, 0.2366]], "relaxed_in": "r²SCAN+U+rVV10 (U = 1 eV on V)", "starting_structure": "a measured one from the Crystallography Open Database"}, "ground_state": {"method": "r²SCAN+U+rVV10", "program": "dft", "energy_above_hull_meV_per_atom": 0, "magnetic_order": "antiferromagnetic"}, "notes_on_the_results": {"notes": ["Every transition is moved up by 1.40 eV, which makes the least direct gap 2.86 eV, as in HSE06. That is also its band gap, to within 0.02 eV.", "The transition across r²SCAN+U+rVV10's least direct gap is forbidden or nearly so: its Kane energy 2|p|²/m is under 0.01 eV. The first transition at that point whose mean Kane energy is 1 eV or more lies 2.62 eV higher.", "Some polarisation reaches 1 per μm at 2.86 eV, and at 3.08 eV all of them do, a spread of 0.22 eV. The first polarisation lies at 60° from c and the last at 43° from c, 82° apart.", "Up to 10 eV, the mean ε₂, smoothed, has 5 peaks, of which the lowest in energy and the most prominent are 0.97 at 3.1 eV, 2.3 at 4.3 eV, 4.0 at 5.6 eV and 5.2 at 6.9 eV.", "Sunlight (AM1.5G) offers 2.7 mA/cm² above the band gap of 2.85 eV, of which a film 500 nm thick on a mirror, with no reflection at its front, absorbs 1.8. With only the radiative loss of a perfect absorber with that gap, a film's efficiency would be 4.2%.", "The remaining notes are on the crystal's structure and ground state.", "The crystal's relaxation began in space group R-3 with 8 atoms in the primitive cell, and didn't keep that symmetry."]}, "run_times": {"this_property": ["HSE06 single point with band energies (16 atoms, 18 k-points, bands at 10 k-points, spin-polarised): 68 s on 16 vCPUs (AMD EPYC).", "r²SCAN+U+rVV10 single point with independent-particle optics, 2 runs (16 atoms, 108 k-points, spin-polarised): 45 s (1 k-point for the optics, 44 empty bands) and 16 min (89 empty bands) on 16 vCPUs (AMD EPYC).", "Together these used 4.8 vCPU-hours."]}}